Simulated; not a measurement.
{"title": "A matched pair for the selective deposition of Ru: Ru(PhEt)(Et-chd), with Hacac as the inhibitor, on TiN(100) and on SiO₂", "precursor": "Ru(PhEt)(Et-chd) [(1-ethyl-1,4-cyclohexadiene)(ethylbenzene)ruthenium]", "inhibitor": "Hacac [acetylacetone (enol)]", "co-reactant": "H₂ [hydrogen]", "series": ["Selective deposition: each precursor, after Hacac [acetylacetone (enol)], on two surfaces. The first is bare TiN(100), and the second is amorphous SiO₂ with 4.1 OH per nm²", "Selective deposition: Ru(PhEt)(Et-chd) [(1-ethyl-1,4-cyclohexadiene)(ethylbenzene)ruthenium], after each inhibitor, on two surfaces. The first is bare TiN(100), and the second is amorphous SiO₂ with 4.1 OH per nm²"], "method": "Plane-wave PAW DFT, on periodic slabs. Learned potentials quenched any glass and proposed the poses and paths, and r²SCAN+rVV10 refined the lowest, so it gives the structures, bond lengths and charges. The other functionals' energies are single points on those structures, with hybrids only where the slab has a gap. A lower pose or path may exist, and only a few sorts of first reaction were searched. On a layer those were up to three sorts at what is left of the surface, and one attack on the inhibitor.", "known_errors": "Such calculations failed our test of whether they predict a measured selectivity. A kinetic rule, which we fixed beforehand, turned their energies into a call of growth on one surface, on the other, or with no selectivity. It was right for 22 of 50 published cases (44%), where always saying “no selectivity” is right for 25. Of the 25 selective cases it got 6 and had 3 backwards, and it called 9 of the other 25 selective. Where all the functionals agreed it was right for 19 of 38. On 24 further cases it got 11, as does that same guess. This tests the slabs, the energies and that rule together, and says nothing of any one energy's accuracy. The simpler comparisons of rates that are given here weren't tested themselves, and neither they nor the methods' agreement should be read as a forecast of whether or where a film grows. Each surface is one small, ideal patch, which is taken to stay as it is. A rate is that of the most reactive site that was found, however scarce, so a face with few such sites can seem as reactive as one with many. Steps, grain boundaries, dirt, later reactions, the precursor's decomposition in the gas and the growth of nuclei are left out, so a ratio of first steps' rates isn't a film's selectivity. This method's transition states missed our check against measurements: r²SCAN+rVV10 put 18 of 19, mostly of small molecules on silicon and metals, lower against the gas than experiments do, and was off by 0.38 eV on average (76% of their mean size, or 3.7 decades in a rate at 250 °C), and rev-vdW-DF2 by 0.30 eV (59%). A second check judged r²SCAN+rVV10's mean errors by pass marks that we fixed beforehand. Its measurements are mostly of small molecules, and its desorptions mostly of weakly bound ones, near 200 K. The 55 free-energy barriers to desorption from metals were 22% off, mostly too high, which passes, but is no better than guessing one value for all (rev-vdW-DF2 was 30% off, mostly too low, and misses). Without Au and Ag r²SCAN+rVV10's error is 32%, which would miss. The 31 on bare oxides and graphite were 18% off, which passes (rev-vdW-DF2 was 29% off, and misses). The 20 prefactors of desorption were 1.5 decades off, mostly too high, which only just passes, but is no better than guessing one value for all. The 16 free-energy barriers to a first reaction on metals were 26% off, mostly too low, which misses (rev-vdW-DF2 was 26% off, mostly too low, and misses). The 14 free-energy barriers to a layer's decomposition on metals were 51% off, mostly too high, which misses, and is no better than guessing one value for all (rev-vdW-DF2 was 50% off, and misses). The worst was four times too high, in a perfect layer that left its fragments no free site, and 3 more layers gave no value. The 10 chances that a precursor reacts at a collision were 4.2 decades off, too high in 8, which misses, and is no better than guessing one value for all (rev-vdW-DF2 was 4.0 decades off, too high in 8, and misses). About half of those references are our estimates from the dose that saturates a face, whereas the calculation is for its best site. The 12 chances that H₂ or CH₄ reacts at a collision with a metal were 1.6 decades off, too high in 12, which passes (rev-vdW-DF2 was 1.0 decades off, too high in 10, and passes). The 43 full layers' densities were 27% off, which misses. On metals the outcome was right for 42 of 43 molecules that react on heating, and 18 of 27 that leave whole, which misses. Another 5 of its slowest cases hadn't ended. No rate was checked for a precursor of Mo, Ru or Hf, on a native oxide, or for any precursor on a layer. The SiO₂ slab isn't in its lowest form. The values here count from the slab as it was prepared, unless they say otherwise.", "definitions": "Energies are electronic ones, in eV, with no zero-point term. A binding energy, a top and a reaction energy count from the surface and the molecule apart, and are negative where they lie lower. A reaction's top is its highest saddle, or what stands in for one, and its products may lie higher still. Its barrier is that top above the whole molecule's bound state, as it's given. No barrier was searched between that state and the gas or a path's start, so the desorption barrier is taken as the binding's size. A reaction's values are those of the site where its path was followed, and its product may lie lower at another. A table of the fastest reaction's rates takes each method's own fastest at each temperature. But on a layer each reaction's way in from the gas was followed too, and gives the top where it's the harder step. A layer's loss counts from the intact layer, with any co-reactant apart. It's that of one of the better-held molecules, so a weaker one may go sooner, and the last ones later. A method that has no value for it is given r²SCAN+rVV10's in the fates. Those and the uptakes are a freshly dosed layer's, before any co-reactant. A star marks what is bound to the surface, and ·H a molecule or ligand that has taken up a hydrogen.", "rates": {"about": "Rates are by transition-state theory, from each named method's energies on r²SCAN+rVV10's structures, with a value for each temperature. The spread is the range of the methods' logarithms. rev-vdW-DF2 and optB88-vdW are close kin, so their agreement shows little. Gases are ideal, with their translation, rigid rotation, symmetry number and spin. Calculated vibrations are r²SCAN+rVV10's harmonic ones, of the whole molecule and of the surface's light atoms that it engages. A small imaginary one counts as real, and any under 50 cm⁻¹ is raised to that. Estimated vibrations come from a rule of ours, which turns a gas's rigid motions into soft vibrations and is fitted to calculated ones, so their prefactors are only typical ones. On 919 calculated states, most of them outside that fit, it misses the free energy's thermal part by 12% on average (about 13-fold in a rate at 280 °C), and by far more with bulky ligands, so it's shifted to match a like calculated state where there is one. For a bulky precursor that is bonded or reacting on an insulator's layer, that shift instead comes from fits of ours to how tightly its structure is held, made on about 4,000 calculated states. With each face left out in turn, they miss those states' thermal part by 5% on average (about threefold in a rate at 250 °C). They're less sure in the most crowded states, and at a top that is no saddle. On a conductor's layer the same fits are used, and are less sure, since they were made on insulators. They're corrected there by half of their mean miss on the clean face, for that precursor or else for others. Every site is taken to cover 0.2 nm², to match the calculated one, to ignore its neighbours and to trap each molecule that strikes it while it's empty. Desorption follows from that by detailed balance. “At once” marks a constant over kT/h, about 10¹³ s⁻¹, where this theory fails and no spread is given. A reaction's rate is how fast an unreacted site is converted for good, if that were its only reaction. A product can fall back until its by-product leaves, or until a further step uses it up, which is assumed to take a second. Only the time that a site spends unreacted is counted, so a rate can exceed that step's. A layer's group that leaves as a molecule counts as lost only once it's in the gas. An H atom that splits off an arriving molecule on a metal is assumed not to return. The rate includes the wait for a molecule, so it can't exceed the collisions, and methods that all reach that limit may still differ on the barrier. Tunnelling, other conformers and a weakly bound molecule's free gliding are left out, so the spread isn't the whole error. These are single steps on an ideal face, and not rates of growth.", "celsius": [150, 250, 350], "pressures_Pa": {"precursor": 10, "inhibitor": 100, "co-reactant": 100}}, "surfaces": {"TiN(100)": {"is": "bare TiN(100)", "work_function_eV": {"r²SCAN+rVV10": 2.79}}, "SiO₂": {"is": "amorphous SiO₂ with 4.1 OH per nm²", "note": "This is one patch of 1.5 nm² of one glass, whose sites differ from each other and from other patches'. It has strained small rings, and hollows about 5 Å deep.", "its_form_here": "These are the values of another form of the surface, 0.02 eV below the prepared one in r²SCAN+rVV10, to which it relaxed once a molecule was taken off.", "slab's_band_edges_from_the_vacuum_eV": {"r²SCAN+rVV10": {"highest_filled": -7.92, "lowest_empty": -1.73}, "HSE06-D3(BJ)": {"highest_filled": -8.86, "lowest_empty": -1.54}}}}, "precursor_on_the_clean_surfaces": {"TiN(100)": {"cell": "1.16 nm², 104 atoms before the gas, 3×3 k-points and 510 eV", "doubts": ["Some of these results are doubtful; see the notes after them."], "whole_molecule": {"shortest_distances_Å": {"its H to the face's Ti": 2.38}, "its_most_stretched_bond": "Ru–C, by 4%", "bader_charge_of_the_bound_molecule_e": -0.11, "binding_energy_eV": {"r²SCAN+rVV10": -1.24, "rev-vdW-DF2": -1.01, "optB88-vdW": -1.31, "spread": "0.30 eV (24%)"}, "vibrations": "calculated", "desorption": {"log10_prefactor_per_second_at_250_C": 18.2, "log10_rate_constant_per_second": {"r²SCAN+rVV10": [4.2, 6.9, 8.7], "rev-vdW-DF2": [7.0, 9.2, 10.6], "optB88-vdW": [3.4, 6.2, 8.1], "spread": [3.6, 3.0, 2.5]}}}, "fastest_reaction_by_r²SCAN+rVV10_at_250_C": {"equation": "Ru(PhEt)(Et-chd) → Ru(PhEt)* + Et-chd*", "doubts": ["Some of these results are doubtful; see the notes after them."], "sort": "scission of its Ru–Et-chd bond", "lengths_at_its_top_Å": {"Ru–C, parting": 2.12}, "bader_charge_of_the_gas's_atoms_at_its_end_e": -0.46, "reaction_energy_eV": {"r²SCAN+rVV10": -2.43, "rev-vdW-DF2": -2.07, "optB88-vdW": -2.49, "spread": "0.42 eV (17%)"}, "vibrations": "calculated", "log10_prefactor_per_second_at_250_C": 13.0, "notes_on_the_results": {"doubts": ["Another proposed path, which might be lower, came to nothing in DFT.", "Its saddle is very loose, or another motion's.", "On its path the molecule comes near its periodic image, so the values include that contact.", "Its reaction energy is that of a lower form of the product, to which no way was calculated."]}}, "other_reactions": [{"equation": "Ru(PhEt)(Et-chd) → Ru(Et-chd)* + PhEt*", "notes_on_the_results": {"doubts": ["No path was found."]}}], "notes_on_the_results": {"doubts": ["The bound molecule comes within 2.4 Å of its periodic image, so its energy includes that contact.", "The lowest pose, at -1.90 eV in r²SCAN+rVV10, has one of the molecule's own bonds open. It isn't taken as the bound molecule, as a reaction's path opens such a bond on its way. That can be easy, and a molecule that settles in that pose is held more firmly, and may face higher barriers, than is given.", "No result was reached for scission of its Ru–PhEt bond, which might be fast."]}}}, "inhibitor_on_the_clean_surfaces": {"TiN(100)": {"cell": "1.16 nm², 104 atoms before the gas, 3×3 k-points and 540 eV", "whole_molecule": {"shortest_distances_Å": {"its O to the face's Ti": 1.99, "its C to the face's Ti": 2.27}, "its_most_stretched_bond": "C–O, by 14%", "bader_charge_of_the_bound_molecule_e": -1.17, "binding_energy_eV": {"r²SCAN+rVV10": -2.19, "rev-vdW-DF2": -1.7, "optB88-vdW": -1.95, "spread": "0.49 eV (22%)"}, "vibrations": "calculated", "desorption": {"log10_prefactor_per_second_at_250_C": 19.9, "log10_rate_constant_per_second": {"r²SCAN+rVV10": [-0.6, 2.7], "rev-vdW-DF2": [0.3, 4.1, 6.6], "optB88-vdW": [-2.6, 1.8, 4.7]}}}, "fastest_reaction_by_r²SCAN+rVV10_at_250_C": {"equation": "Hacac → acac* + H*, by O–H scission, with the H going to the face's N", "doubts": ["Some of these results are doubtful; see the notes after them."], "sort": "scission of its O–H bond at the face's N", "lengths_at_its_top_Å": {"O–H, parting": 1.14, "H–N, forming": 1.37}, "bader_charge_of_the_gas's_atoms_at_its_end_e": -0.5, "vibrations": "calculated", "log10_prefactor_per_second_at_250_C": 14.4, "notes_on_the_results": {"doubts": ["By r²SCAN+rVV10 at 250 °C its H could return within a second, so its rate holds only if that H is carried off."]}}, "other_reactions": [{"equation": "Hacac → C₅H₇O₂* + H*, by C–H scission, with the H going to the face's N", "notes_on_the_results": {"doubts": ["At 250 °C its product mostly falls back."]}}]}, "SiO₂": {"whole_molecule": {"shortest_distances_Å": {"its O to the face's H": 1.67}, "bader_charge_of_the_bound_molecule_e": 0.05, "binding_energy_eV": {"r²SCAN+rVV10": -1.15, "rev-vdW-DF2": -1.07, "optB88-vdW": -1.32, "HSE06-D3(BJ)": -1.18, "ωB97M-V": -1.15, "spread": "0.25 eV (22%)"}, "vibrations": "calculated", "desorption": {"log10_prefactor_per_second_at_250_C": 18.1, "log10_rate_constant_per_second": {"r²SCAN+rVV10": [5.5, 7.9, 9.5], "rev-vdW-DF2": [6.5, 8.7, 10.2], "optB88-vdW": [3.5, 6.3, 8.2], "HSE06-D3(BJ)": [7.6, 9.3], "ωB97M-V": [5.5, 7.9, 9.6]}}}, "fastest_reaction_by_r²SCAN+rVV10_at_250_C": {"equation": "OH* + Hacac → acac* + H₂O", "doubts": ["Some of these results are doubtful; see the notes after them."], "sort": "condensation of its O–H with the face's O–H group", "lengths_at_its_top_Å": {"O–H, parting": 1.37, "Si–O, parting": 1.82, "H–O, forming": 1.07, "Si–O, forming": 1.77}, "desorption_barrier_of_the_by_product_eV": {"r²SCAN+rVV10": 0.53, "rev-vdW-DF2": 0.36, "optB88-vdW": 0.45, "HSE06-D3(BJ)": 0.33, "ωB97M-V": 0.49, "spread": "0.20 eV (38%)"}, "vibrations": "calculated", "log10_prefactor_per_second_at_250_C": 11.8, "notes_on_the_results": {"doubts": ["A stretch of its way has no located saddle, and a higher one may lie there."]}}, "other_reactions": [{"equation": "Hacac → acac* + H*, by O–H scission, opening one of the face's Si–O bonds", "notes_on_the_results": {"doubts": ["At 250 °C its product mostly falls back."]}}]}}, "inhibitor_layers": {"TiN(100)": {"form": "a layer of C₅H₇O₂ from Hacac, held by O–Ti bonds (Hacac → C₅H₇O₂* + ½ H₂)", "doubts": ["Some of these results are doubtful; see the notes after them."], "molecules_in_the_cell": 6, "molecules_per_nm2": 3.4, "height_Å": 5.0, "bonds_to_the_face": {"O–Ti": {"for_each_molecule": 2.0, "mean_Å": 1.98}}, "share_of_the_face_hidden_from_above": 0.95, "widest_opening_from_above_Å": 0.7, "widest_opening_with_one_missing_Å": 2.2, "energy_of_adding_the_first_eV": {"r²SCAN+rVV10": -2.22, "rev-vdW-DF2": -1.87, "optB88-vdW": -2.12, "spread": "0.35 eV (16%)"}, "loss_by_H₂": {"equation": "C₅H₇O₂* + H₂ → Hacac + H*", "note": "In r²SCAN+rVV10 its top is crossed far faster than this, and the rate is set by the escape of what leaves.", "reaction_energy_with_the_by_product_adsorbed_eV": {"r²SCAN+rVV10": 0.97, "rev-vdW-DF2": 1.17, "optB88-vdW": 1.17, "spread": "0.20 eV (21%)"}, "reaction_energy_with_the_by_product_in_the_gas_eV": {"r²SCAN+rVV10": 2.23, "rev-vdW-DF2": 1.91, "optB88-vdW": 2.25, "spread": "0.34 eV (15%)"}, "vibrations": "calculated", "log10_rate_per_molecule_per_second": {"r²SCAN+rVV10": [-16.7, -11.6, -8.1], "rev-vdW-DF2": [-12.9, -9.2, -7.2], "optB88-vdW": [-16.9, -11.8, -8.3], "spread": [4.0, 2.6, 1.1]}}, "notes_on_the_results": {"doubts": ["The program warned of the cell with 3 molecules (density in vacuum).", "The program warned of the cell with 4 molecules (density in vacuum).", "The program warned of the cell with 5 molecules (density in vacuum).", "The program warned of the cell with 7 molecules (density in vacuum).", "The program warned of the layer with a hole (density in vacuum)."]}}, "SiO₂": {"doubts": ["Some of these results are doubtful; see the notes after them."], "molecules_in_the_cell": 1, "molecules_per_nm2": 0.7, "height_Å": 4.3, "bonds_to_the_face": {"O–Si": {"for_each_molecule": 2.0, "mean_Å": 1.82}}, "hydrogen_bonds": {"the face's O–H to its O": {"for_each_molecule": 1.0, "mean_Å": 1.97}}, "share_of_the_face_hidden_from_above": 0.24, "widest_opening_from_above_Å": 8.0, "face's_protons_left_in_the_cell": {"O–H": 7}, "energy_of_adding_the_first_eV": {"r²SCAN+rVV10": -1.19, "rev-vdW-DF2": -1.0, "optB88-vdW": -1.19, "HSE06-D3(BJ)": -1.16, "ωB97M-V": -1.25, "spread": "0.25 eV (21%)"}, "notes_on_the_results": {"doubts": ["By r²SCAN+rVV10 this form wouldn't be taken up in 100 s at 100 Pa and then stay for a second, between 100 and 300 °C, so the layer may not form.", "The layer that we call full hides 24% of the face, not counting the face's own groups, and has an opening 8.0 Å wide. One more molecule can be added, and only our criterion on its energy stops the layer there."]}}}, "precursor_on_a_full_layer": {"TiN(100)": {"not_searched": ["The clean face's reaction Ru(PhEt)(Et-chd) → Ru(Et-chd)* + PhEt* wasn't searched here."], "whole_molecule": {"shortest_distances_Å": {"its H to an inhibitor's H": 2.13}, "height_of_its_Ru_above_the_undisturbed_layer's_highest_heavy_atom_Å": 4.0, "bader_charge_of_the_bound_molecule_e": -0.01, "binding_energy_eV": {"r²SCAN+rVV10": -0.7, "rev-vdW-DF2": -0.6, "optB88-vdW": -0.89, "spread": "0.29 eV (41%)"}, "vibrations": "estimated", "desorption": {"log10_rate_constant_per_second": {"r²SCAN+rVV10": [12.1, "at once", "at once"], "rev-vdW-DF2": ["at once", "at once", "at once"], "optB88-vdW": [9.8, 11.6, 12.8]}}}}, "SiO₂": "It wasn't calculated, since this layer isn't shown to stay at any of these temperatures, by any of the methods."}, "precursor_on_a_layer_with_one_molecule_missing": {"TiN(100)": {"not_searched": ["The clean face's reaction Ru(PhEt)(Et-chd) → Ru(Et-chd)* + PhEt* wasn't searched here.", "The products of scission of its Ru–Et-chd bond didn't keep their bonds as DFT relaxed them."], "whole_molecule": {"shortest_distances_Å": {"its Ru to an inhibitor's H": 3.05}, "height_of_its_Ru_above_the_undisturbed_layer's_highest_heavy_atom_Å": 3.1, "bader_charge_of_the_bound_molecule_e": 0.01, "binding_energy_eV": {"r²SCAN+rVV10": -0.71, "rev-vdW-DF2": -0.6, "optB88-vdW": -0.9, "spread": "0.30 eV (42%)"}, "vibrations": "estimated", "desorption": {"log10_rate_constant_per_second": {"r²SCAN+rVV10": [12.0, "at once", "at once"], "rev-vdW-DF2": ["at once", "at once", "at once"], "optB88-vdW": [9.6, 11.5, 12.7]}}}}, "SiO₂": "It wasn't calculated, since this layer isn't shown to stay at any of these temperatures, by any of the methods."}, "comparison": {"about": "These are calculated steps on ideal slabs, and no forecast of whether or where a film grows, even where the methods agree. A rule that we built on such steps called 22 of 50 published cases of selective deposition rightly (44%), where always saying “no selectivity” gets 25. What follows comes from the same states as the rates above. The precursor's uptake is how often an empty site gains it for at least a second. Where the bound molecule stays that long, every collision is assumed to count, less any that a calculated saddle before that state turns back. Otherwise it's the collisions times the chance of its likeliest reaction that leaves its central atom there. It has a range where a product can fall back or carry that atom off, or where the whole molecule, if it ignored its neighbours, would fill most sites but leaves within a second, as the further step that uses that state up takes a second or no time. Where r²SCAN+rVV10 has a by-product leave within that second, its calculated exit is the further step, and gives no range. By our own criterion the inhibitor stays where a lone molecule takes the layer's form within 100 s at 100 Pa, and then can't return to the gas within a second. A form that loses an H to a metal, or an acidic one to a bare metallic nitride's N or a metal's adsorbed O (whose hop to the metal is assumed), stays instead unless it's over 0.2 eV uphill in free energy, with that H adsorbed or gone as H₂ at 0.1 Pa, and always where we lack the H's energy. The layer is then taken to be complete, unless heat removes one of its molecules, or takes one over the top of a scission on a metal (other than a β hydrogen's), within a second, which may only thin it, and the precursor then has no rate. Nor has it where a form that wouldn't last crosses such a top, or loses one of two fragments other than H, sooner than it returns to the gas. Otherwise, where no form stays the surface is taken to be clean, though a few molecules may still break there, and where only another form does, whose layer wasn't calculated, the precursor has no rate. A layer is full by our own cut-off on what a further molecule gains, and a missing molecule's site is as it was before the inhibitor came. Further bonds, cross-links and reactions of a molecule's leftover ligands are left out, and only a few sorts of loss were searched. A form that has given off a by-product is assumed not to return, though on a hydroxylated oxide it might, by taking a neighbouring OH's proton.", "the_inhibitor's_fate": {"TiN(100)": {"note": "These leave out its decomposition, which has no calculated rate.", "r²SCAN+rVV10": ["stays unless it decomposes", "stays unless it decomposes", "stays unless it decomposes"], "rev-vdW-DF2": ["stays unless it decomposes", "stays unless it decomposes", "stays unless it decomposes"], "optB88-vdW": ["stays unless it decomposes", "stays unless it decomposes", "stays unless it decomposes"]}, "SiO₂": {"r²SCAN+rVV10": ["reacts too slowly to stay", "doesn't stay", "doesn't stay"], "rev-vdW-DF2": ["reacts too slowly to stay", "doesn't stay", "doesn't stay"], "optB88-vdW": ["reacts too slowly to stay", "doesn't stay", "doesn't stay"], "HSE06-D3(BJ)": ["reacts too slowly to stay", "doesn't stay", "doesn't stay"], "ωB97M-V": ["reacts too slowly to stay", "reacts too slowly to stay", "doesn't stay"]}}, "log10_of_the_precursor's_uptake_on_TiN(100)_over_that_on_SiO₂": {"without the inhibitor": {"r²SCAN+rVV10": ["-7.2 to -2.9", "-6.6 to 0.6", "-5.7 to 1.9"], "rev-vdW-DF2": ["-10.2 to -4.1", "-8.2 to -0.4", "-6.7 to 0.4"], "optB88-vdW": ["-4.9 to 0.9", "-5.7 to -1.1", "-5.6 to 0.3"], "spread": [2.5, 1.6]}}, "at_250_C": {"the inhibitor": "By r²SCAN+rVV10, on TiN(100) the inhibitor stays unless it decomposes, and on SiO₂ it doesn't stay. On TiN(100) the layer's form lasts only if the H that it loses is carried off. On TiN(100) no rate is given for the layer's loss by heat. On SiO₂ the inhibitor would react in about 10^3.6 s, so a longer dose or a slightly lower barrier would leave some of it.", "without the inhibitor": "By r²SCAN+rVV10, on TiN(100) the precursor is taken up by reacting (Ru(PhEt)(Et-chd) → Ru(PhEt)* + Et-chd*), at about 10^-3 s⁻¹. On TiN(100) that reaction may have an easier way than the one that is given, so the rate may be too low. On TiN(100) a reaction whose path wasn't found could be faster. On SiO₂ the precursor is taken up by reacting (O–H* + Ru(PhEt)(Et-chd) → O–Ru(PhEt)(Et-chd·H)*), at very roughly 10^-3 s⁻¹, or at very roughly 10^4 s⁻¹ if that product, which can fall back, is used up at once. On SiO₂ the top is approximate, so the rate is rough. On SiO₂ part of that reaction's way has no calculated top, so the rate may be too high. On SiO₂ that reaction may have an easier way than the one that is given, so the rate may be too low. Its calculated uptake is left undecided between the two by r²SCAN+rVV10 and rev-vdW-DF2, but at least tenfold faster on SiO₂ by optB88-vdW."}}, "run_times": {"about": "Measured hours of all the calculations that this pair draws on, most of which other records share. A card is a GPU.", "programs": ["dft", "dft", "PET-MAD-S 1.6.0", "dft-python", "simple-dftd3 1.7"], "r²SCAN+rVV10": {"core_hours": 2532.04, "card_hours": 2.01}, "rev-vdW-DF2": {"core_hours": 196.98}, "optB88-vdW": {"core_hours": 190.25}, "HSE06-D3(BJ)": {"core_hours": 0.14, "card_hours": 0.19}, "ωB97M-V": {"core_hours": 0.38, "card_hours": 0.48}, "searches, and other runs": {"core_hours": 795.3, "card_hours": 0.34}}}